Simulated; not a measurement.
{"formula": "Sc4GeTe4", "space_group": "C2/m", "property": "vacancy", "of": {"defect": "Ge vacancy", "charge": 0}, "method": {"name": "r²SCAN+rVV10 supercell, relaxed in a fixed cell", "program": "dft", "known_error": "In 25 pure metals the vacancy's energy was 0.3 eV from the measured one on average and up to 1.1 eV off; no alloy or metallic compound was checked, and of magnetic compounds only two oxides, whose O vacancies were 0.3 and 0.9 eV too high."}, "notes": ["It is in a supercell of 54 atoms that repeats every 10.7 Å.", "In the compound the chemical potential of Ge is at most its element's, and wherever it is lower, the vacancy costs less by as much.", "The values leave out spin–orbit coupling."], "caution": "Some of these results are doubtful; see the notes after them.", "values": {"formation_energy_with_its_atom_put_in_its_element_eV": 2.73, "the_same_with_no_atom_moved_eV": 3.09, "element_as": "Ge (space group Fd-3m)", "change_of_net_moment_muB": 0.0}, "structure": {"cell": {"a": 13.596, "b": 4.059, "c": 10.013, "beta": 120.19}, "sites": [["Sc", "4i", 0.1911, 0, 0.2891], ["Sc", "4i", 0.4105, 0, 0.0923], ["Ge", "2a", 0, 0, 0], ["Te", "4i", 0.1949, 0, 0.799], ["Te", "4i", 0.3987, 0, 0.5968]], "relaxed_in": "r²SCAN+rVV10", "starting_structure": "a calculated one from the Alexandria database"}, "ground_state": {"method": "r²SCAN+rVV10", "program": "dft", "energy_above_hull_meV_per_atom": 3, "magnetic_order": "none"}, "notes_on_the_results": {"notes": ["Relaxing moves the nearest atoms: 6 Sc by 0.15 Å outwards on average.", "The defect shifts the Fermi level of so small a cell, so the energy can lie 0.5 eV above a lone defect's.", "A learned potential (PET-OMat) gave DFT its first guess, and found no other low minimum by pushing the atoms around this vacancy.", "The remaining notes are on the crystal's structure and ground state.", "Spin–orbit coupling takes the ground state's density of states at the Fermi level from 0.09 to 0.12 per eV per atom."]}, "run_times": {"this_property": ["The learned potential PET-OMat, relaxations of a supercell with a vacancy (53 atoms, 1 defect position): 22 s on 16 vCPUs (Intel Xeon).", "r²SCAN+rVV10 relaxation in a fixed cell, 2 runs (16 k-points): 70 s (53 atoms, 5 steps) and 83 s (54 atoms, 4 steps) on 16 vCPUs (Intel Xeon).", "r²SCAN+rVV10 single point, 4 runs (53 atoms): from 45 s (16 k-points) to 2.6 min (128 k-points) on 16 vCPUs (Intel Xeon), summing to 5.8 min.", "r²SCAN+rVV10 single point (9 atoms, 768 k-points): 4 s on one H100 GPU.", "r²SCAN+rVV10 single point (9 atoms, 96 k-points): 20 s on 4 vCPUs (Intel Xeon 6975P-C).", "Together these used 2.4 vCPU-hours and 4 s of an H100.", "Its runs, timed or not, include those on the perfect crystal, but not any shared ones behind its element's energy."]}}